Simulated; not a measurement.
{"formula": "Ca3Au9Sb2", "space_group": "Immm", "property": "relaxed structure and formation energy", "method": {"name": "r²SCAN", "program": "dft", "known_error": "On alloys and other crystals with few anions or none in our tests, it missed measured formation enthalpies by 0.05 eV per atom and volumes by 1.5% on average. Its competing phases and elements may have used any of our builds. Put on one zero, their energies agreed within 0.13 meV per atom in nine of ten, but about one magnetic run in fifty ended in another state."}, "notes": ["A learned potential took the relaxation's first steps, and DFT finished it. No distortion of lower symmetry was looked for, except any that an order of spins or orbitals brings, so the crystal may be unstable against one.", "The values with spin–orbit coupling rest on a further run, with no atom moved. All the others leave it out.", "The hull is built from a list of measured and predicted phases of these elements, in the same method. Most of those were relaxed by a learned potential and then loosely by DFT, which in a few left the potential's cell as it was.", "In our tests the cohesive energies of 22 transition metals missed by 0.4 eV per atom on average, and a compound carries its elements' errors in proportion.", "The states at the Fermi level are averaged over about 0.1 eV.", "A label such as Ca1 counts that element's sites, in the structure's order.", "The formation energy is relative to fcc Ca, fcc Au and rhombohedral Sb.", "Our list of phases has no other structure of this formula, so none was compared."], "structure": {"cell": {"a": 4.391, "b": 10.358, "c": 13.55}, "sites": [["Ca", "2a", 0, 0, 0], ["Ca", "4i", 0, 0, 0.292], ["Au", "2d", 0.5, 0, 0.5], ["Au", "8l", 0, 0.2951, 0.1457], ["Au", "8l", 0, 0.3717, 0.344], ["Sb", "4h", 0, 0.1965, 0.5]], "relaxed_in": "r²SCAN", "before_relaxation": {"source": "a calculated one from the Alexandria database", "space_group": "Immm", "cell": {"a": 4.427, "b": 10.407, "c": 13.766}, "sites": [["Ca", "2a", 0, 0, 0], ["Ca", "4i", 0, 0, 0.2888], ["Au", "2d", 0.5, 0, 0.5], ["Au", "8l", 0, 0.2987, 0.1481], ["Au", "8l", 0, 0.3706, 0.3465], ["Sb", "4h", 0, 0.1931, 0.5]]}}, "values": {"formation_energy_eV_per_atom": -0.492, "energy_above_hull_meV_per_atom": 98, "cohesive_energy_eV_per_atom": 3.5, "band_gap_eV": 0.0, "states_at_fermi_level_per_eV_per_atom": 0.3, "unenhanced_sommerfeld_coefficient_mJ_per_K2_per_mol_of_atoms": 0.71, "density_g_per_cm3": 11.51, "volume_Å3_per_atom": 22.01, "magnetic_order": "none", "formation_energy_with_spin_orbit_eV_per_atom": -0.491, "band_gap_with_spin_orbit_eV": 0.0, "states_at_fermi_level_with_spin_orbit_per_eV_per_atom": 0.32, "dimensions_of_bonding": 3, "is_polar": false, "nearest_neighbours_Å": {"Au–Au": 2.66, "Au–Sb": 2.79, "Ca–Au": 3.16}, "neighbours": {"Ca1": "12 Au (8 at 3.32 and 4 at 3.64 Å) and 4 Sb at 3.83 Å", "Ca2": "12 Au (8 at 3.16 to 3.17 and 4 at 3.57 to 3.64 Å) and 2 Sb at 3.48 Å", "Au1": "4 Au at 2.90 Å, 4 Sb at 2.99 Å and 4 Ca at 3.57 Å [cuboctahedron]", "Au2": "4 Au (3 at 2.80 and 1 at 2.90 Å), 2 Sb at 2.95 Å and 4 Ca (2 at 3.17 and 2 at 3.64 Å)", "Au3": "4 Au (1 at 2.66 and 3 at 2.80 Å), 1 Sb at 2.79 Å and 4 Ca (2 at 3.16 and 2 at 3.32 Å)", "Sb": "8 Au (2 at 2.79, 4 at 2.95 and 2 at 2.99 Å) and 4 Ca (2 at 3.48 and 2 at 3.83 Å)"}, "shortest_distances_of_other_pairs_Å": {"Ca–Ca": 3.96}, "lowest_mixture_of_other_formulas": [{"formula": "CaAu6", "space_group": "C2/c", "share_of_atoms": 0.591, "formation_energy_eV_per_atom": -0.388, "structure_is_from": "OQMD"}, {"formula": "CaAuSb", "space_group": "P6_3mc", "share_of_atoms": 0.39, "formation_energy_eV_per_atom": -0.924, "structure_is_from": "OQMD"}, {"formula": "AuSb2", "space_group": "Pa-3", "share_of_atoms": 0.019, "formation_energy_eV_per_atom": -0.059, "structure_is_from": "the Materials Project"}], "energy_above_that_mixture_meV_per_atom": 98}, "notes_on_the_results": {"notes": ["No lower state came from starting with parallel spins."]}, "run_times": {"relaxation_and_ground_state": ["The learned potential PET-MAD, first guess at the structure, which DFT may not use (14 atoms): 11 s on 4 vCPUs (AMD EPYC).", "r²SCAN single point, 2 runs (14 atoms): 12 s (45 k-points, spin-polarised) and 18 s (135 k-points, light settings) on 4 vCPUs (AMD EPYC).", "r²SCAN single point, 3 runs (14 atoms): from 10 s (135 k-points, spin-polarised, light settings) to 18 s (288 k-points) on 16 vCPUs, summing to 42 s.", "r²SCAN relaxation, 2 runs (14 atoms, 6 steps): 12 s (135 k-points) and 33 s (288 k-points) on 16 vCPUs.", "r²SCAN single point with band energies (14 atoms, 135 k-points, bands at 148 k-points): 36 s on 16 vCPUs (Intel Xeon).", "r²SCAN single point with density of states (14 atoms, 81 k-points, 648-point k-mesh for the density of states): 22 s on 16 vCPUs (AMD EPYC).", "r²SCAN+SOC single point with density of states (14 atoms, 81 k-points, 648-point k-mesh for the density of states): 73 s on 16 vCPUs (Intel Xeon).", "Together these used 61 vCPU-minutes."]}}